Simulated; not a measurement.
{"formula": "Y6Ga2S3", "space_group": "C2/m", "property": "Bader charges", "method": {"name": "r²SCAN, with Bader's analysis of the density", "program": "our DFT code", "known_error": "In our tests on over 100 crystals, our DFT code's and VASP's mean charges of an element differed by 0.01 e in the median, and by about 0.3 e at most, in perchlorates, where our DFT code's match a calculation with all the electrons."}, "notes": ["A Bader charge is not an oxidation state: in a salt it's usually smaller, and in an alloy it also counts how the atoms share the space.", "Our own script averages the atoms' charges, and gives any maximum of the density on a bond between two like atoms of a non-metal or metalloid to those atoms.", "Electrons between the atoms, as in an electride, count as an atom's unless the density has a maximum there."], "values": {"mean_charges_e": {"Y": 1.53, "Ga": -2.11, "S": -1.66}, "mean_basin_volumes_Å3": {"Y": 19.2, "Ga": 36.1, "S": 27.6}}, "structure": {"cell": {"a": 6.774, "b": 11.726, "c": 7.175, "beta": 108.4}, "sites": [["Y", "4i", 0.2544, 0, 0.261], ["Y", "8j", 0.2486, 0.166, 0.7423], ["Ga", "4g", 0, 0.1661, 0], ["S", "2c", 0, 0, 0.5], ["S", "4h", 0, 0.3318, 0.5]], "relaxed_in": "r²SCAN", "starting_structure": "a calculated one from the Alexandria database"}, "ground_state": {"method": "r²SCAN", "program": "our DFT code", "energy_above_hull_meV_per_atom": 87, "magnetic_order": "none"}, "run_times": {"this_property": ["Our DFT code, r²SCAN single point with Bader charges (11 atoms, 360 k-points): 15 s on 16 vCPUs (AMD EPYC)."]}}